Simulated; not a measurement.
{"property": "XPS core-level shifts at a defect", "host": "β-Ga₂O₃", "formula": "Ga2O3", "space_group": "C2/m", "defect": "Li on a site of Ga next to Sn on a site of Ga", "symbol": "Li_Ga–Sn_Ga(-1)", "charge": -1, "series": ["Core-level shifts of Sn in β-Ga₂O₃", "Core-level shifts of Li in β-Ga₂O₃", "Core-level shifts of the host's atoms around a guest on a site of Ga next to Sn on a site of Ga in β-Ga₂O₃"], "method": "Every value is calculated by DFT, and not measured, in the plane-wave PAW program VASP 6.6.1. The cell has 170 sites, on a lattice from r²SCAN in our DFT code, with one mean-value k-point, a cutoff of 410 eV, a finer grid for the density than usual and the PAW files Ga_d_GW, Li_GW, O and Sn_d. The start is the lowest state of this charge in an earlier search of many sites, shapes and spins, in r²SCAN and HSE06. Its relaxation is in the meta-GGA r²SCAN, as a closed shell. That state's bonds, charges and core levels are used to choose at most three atoms, within 5.5 Å of the defect. On that structure, r²SCAN, the screened hybrid HSE06 and the GGA PBEsol give each one's binding energy as the difference of two total energies (ΔSCF), without and with a whole core hole. Its electron leaves the cell, the valence electrons relax, and the atoms and the other core electrons are held. The hole has no spin, and there is no spin–orbit coupling. Such an energy holds a constant of the PAW file, so only its shift is given, from a reference in the same supercell. Our own code aligns each cell with the perfect one by its far atoms' core levels, and takes out the potential of a charged defect's images, as Kumagai and Oba's point charges (Phys. Rev. B 89, 195205) in the crystal's calculated static permittivity. Bader charges are from critic2, with the smooth valence density summed in the whole density's basins, so they can differ from all-electron ones. The warm-ups start from neutral atoms' density, which in a charged cell draws a harmless warning from VASP's mixer (BRMIX).", "definitions": "A positive shift is to a higher binding energy. It's that between two peaks of one sample, with one Fermi level, in the limit of few defects. A defect that moves the Fermi level also moves all the peaks together, which isn't counted. A charged defect's own potential is counted, with no screening by free carriers or by a nearby defect of the other sign. The initial-state part is from the Kohn–Sham core level in the ground state, and the screening part is the rest, which is negative where the electrons screen the hole better than at the reference. The final state is the one that an SCF with a closed shell reached, and there are no satellites, widths or intensities. Few atoms lie beside a dilute defect, so a shift doesn't show that its peak could be seen. A small v is a vacancy.", "lab_check": "This method missed its lab check, whose mark was a mean miss of 25%. On 36 shifts of a host's atom with one or two known bonds changed, r²SCAN's mean miss was 0.63 eV, or 56% of the measured shifts' mean size (59% in HSE06 and 52% in PBEsol). Of the 34 that were measured at 0.3 eV or more, it gave 33 the right sign and 1 almost no shift, but it gave the smaller shift of Si–H in silicon the wrong sign. All are lines of O, C, Si, Ge or As, so no metal's line was checked, and none was measured at a lone defect in a bulk crystal. They are of the same bond at a surface, at an interface or in a film, where its strain, screening and charge differ. Our shift was too large in 13 of the 14 where our defect was charged (mostly O–H), and too small in 15 of the 22 where it was neutral. On 6 shifts between two forms of a guest, mostly in heavily doped or implanted samples, r²SCAN's mean miss was 2.55 eV (89%), with every sign right. Most of that miss is from two shifts in SiO₂ between forms of opposite charge, which it made about 2.5 times too large.", "known_error": "In our tests in r²SCAN, a cell about twice as large moved 35 shifts at 16 charged defects by a mean 0.02 eV (1.5% of their mean size) and at most 0.08, and 12 shifts at 6 neutral ones by a mean 0.04 eV (6%) and at most 0.15, at a deep defect in silicon. A cutoff of 600 eV with harder PAW files for the light elements moved 20 shifts by a mean 0.01 eV (0.7%). Like atoms' core levels in the perfect cells differ by up to 0.04 eV, and mostly by under 0.01, so a shift of under 0.1 eV means little. Searching 61 defects again, with three times the random moves, found a lower state at 7 of their 183 stable charges (4%).", "lines": [{"line": "Sn 3d", "atom": "Sn1", "which": "the defect's own Sn", "neighbours_in_r²SCAN": "6 O at 1.97 to 2.15 Å", "Bader_charge_in_r²SCAN_e": 2.55, "against": "the line of Sn_Ga(+1) in the same crystal", "shift_eV": {"r²SCAN": -0.94, "HSE06": -0.96, "PBEsol": -0.9}, "agreement_between_methods": "The three methods agree on the sign. They span 0.06 eV, or 6% of their mean size.", "parts_in_r²SCAN_eV": {"initial_state": -0.95, "screening": 0.01}, "alignment_and_images_included_in_r²SCAN_eV": -0.68, "reference_sites_in_r²SCAN": [{"neighbours": "6 O at 2.02 to 2.10 Å", "Bader_charge_e": 2.56}]}, {"line": "Li 1s", "atom": "Li2", "which": "the defect's own Li", "neighbours_in_r²SCAN": "6 O at 1.98 to 2.32 Å", "Bader_charge_in_r²SCAN_e": 0.87, "against": "the line of Li_Ga(-2) in the same crystal", "shift_eV": {"r²SCAN": 0.42, "HSE06": 0.43, "PBEsol": 0.41}, "agreement_between_methods": "The three methods agree on the sign. They span 0.02 eV, or 5% of their mean size.", "parts_in_r²SCAN_eV": {"initial_state": 0.43, "screening": -0.01}, "alignment_and_images_included_in_r²SCAN_eV": 0.39, "reference_sites_in_r²SCAN": [{"neighbours": "6 O at 1.98 to 2.26 Å", "Bader_charge_e": 0.87}]}, {"line": "O 1s", "atom": "O3", "which": "the O whose bonds the defect changes most, or one of several such, which is on or near a site of its own, 2.0 Å from the nearest part of the defect", "neighbours_in_r²SCAN": "1 Ga at 1.80 Å, 1 Sn at 1.97 Å and 1 Li at 2.07 Å", "Bader_charge_in_r²SCAN_e": -1.29, "against": "the line of O on the same kind of site in the perfect crystal", "shift_eV": {"r²SCAN": -0.78, "HSE06": -0.8, "PBEsol": -0.77}, "shift_from_the_mean_line_of_all_its_sites_eV": {"r²SCAN": -1.01, "HSE06": -1.03, "PBEsol": -0.99}, "agreement_between_methods": "The three methods agree on the sign. They span 0.03 eV, or 4% of their mean size.", "parts_in_r²SCAN_eV": {"initial_state": -0.78, "screening": 0.0}, "alignment_and_images_included_in_r²SCAN_eV": -0.29, "reference_sites_in_r²SCAN": [{"share": 0.33, "neighbours": "4 Ga at 1.87 to 2.08 Å", "Bader_charge_e": -1.31, "shift_from_the_mean_eV": 0.1}, {"share": 0.33, "neighbours": "3 Ga at 1.84 to 1.94 Å", "Bader_charge_e": -1.3, "shift_from_the_mean_eV": 0.12}, {"is_this_atom's": true, "share": 0.33, "neighbours": "3 Ga at 1.84 to 1.94 Å", "Bader_charge_e": -1.3, "shift_from_the_mean_eV": -0.22}]}], "structure_in_r²SCAN": {"shape": "One Sn lies on a 6-fold site of Ga, with 6 O at 1.97 to 2.15 Å. One Li lies on a 6-fold site of Ga, with 6 O at 1.98 to 2.32 Å. Those two atoms are 3.07 Å apart. The site of Ga that holds Sn is of kind 2 of 2, which has 6 O at 1.94 to 2.07 Å in the perfect crystal. The site of Ga that holds Li is of kind 2 of 2, which has 6 O at 1.94 to 2.07 Å in the perfect crystal.", "largest_force_eV_per_Å": 0.03, "triplet_above_the_closed_shell_at_this_structure_and_k_point_eV": 3.46, "nearest_and_most_shifted_atoms": {"columns": "atom, x, y and z (Å from the defect's middle), Bader charge (e), and initial-state shift (eV; Ga 2p, Li 1s, O 1s and Sn 3d) from its own site in the perfect crystal, or for one of the defect's own atoms from its reference", "rows": ["Sn1 -0.015 1.535 0.026 +2.55 -0.95", "Li2 0.015 -1.535 -0.026 +0.87 +0.43", "O3 0.482 0.094 -1.223 -1.29 -0.78", "O4 0.486 -3.075 -1.173 -1.31 -1.39", "O5 -1.942 -1.427 -0.328 -1.29 -1.27", "O6 -2.015 1.590 -0.336 -1.31 +0.07", "O7 -0.153 0.168 1.537 -1.30 -0.62", "O8 0.324 3.181 -1.162 -1.30 +0.10", "O9 1.950 1.646 0.724 -1.32 -0.11", "O10 1.943 -1.434 0.833 -1.31 -1.10", "O11 -0.182 3.146 1.439 -1.31 +0.07", "O12 -0.161 -3.097 1.481 -1.31 -1.11", "Ga13 0.001 -4.431 0.026 +1.99 -0.73", "Ga14 1.676 -2.949 2.099 +2.00 -0.63", "Ga15 1.716 0.015 2.153 +2.00 -0.44", "Ga16 -0.024 4.686 0.035 +2.00 -0.05"]}, "references": {"Li_Ga(-2)": "One Li lies on a 6-fold site of Ga, with 6 O at 1.98 to 2.26 Å. The site of Ga that holds Li is of kind 2 of 2, which has 6 O at 1.94 to 2.07 Å in the perfect crystal.", "Sn_Ga(+1)": "One Sn lies on a 6-fold site of Ga, with 6 O at 2.02 to 2.10 Å. The site of Ga that holds Sn is of kind 2 of 2, which has 6 O at 1.94 to 2.07 Å in the perfect crystal."}, "primitive_cell_Å": ["0.0000 3.0398 0.0000", "-1.3888 0.0000 5.6410", "6.1283 -1.5199 0.0022"], "supercell_matrix": [[-2, -2, -1], [-4, 1, 0], [1, -1, -2]], "nearest_image_Å": 12.6}, "run_times": ["r²SCAN relaxation in VASP, with core levels and a triplet's single point, 3 runs (170 atoms): 1,281 to 1,922 s each on 16 vCPUs (AMD EPYC).", "r²SCAN relaxation of the perfect cell in VASP, with core levels (170 atoms): 1,010 s on 16 vCPUs (AMD EPYC).", "r²SCAN single point in VASP, and its Bader charges in critic2, 4 runs (170 atoms): 614 to 791 s each on 16 vCPUs (AMD EPYC).", "r²SCAN single points without a core hole and with each, in VASP, from a semilocal warm-up, 4 runs (170 atoms): 1,402 to 2,227 s each on 16 vCPUs (AMD EPYC).", "HSE06 single point without a core hole, in VASP, from a semilocal warm-up, 4 runs (170 atoms): 2,408 to 3,447 s each on 16 vCPUs (AMD EPYC, Intel Xeon).", "HSE06 single point with a core hole, in VASP, from a semilocal warm-up, 8 runs (170 atoms): 2,647 to 3,765 s each on 16 vCPUs (AMD EPYC, Intel Xeon).", "PBEsol single points without a core hole and with each, in VASP, from a semilocal warm-up, 4 runs (170 atoms): 421 to 792 s each on 16 vCPUs (AMD EPYC).", "PBEsol single point without a core hole, in VASP, from a semilocal warm-up (170 atoms): 371 s on 16 vCPUs (AMD EPYC)."]}